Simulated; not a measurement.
{"formula": "GdYH2Br4", "space_group": "P-6m2", "property": "altermagnetism and spin splitting", "method": {"name": "r²SCAN+rVV10", "program": "dft", "known_error": "Its classing of a given order agreed with a second analysis for all 137 antiferromagnets in our tests, so it is as sure as the calculated order and structure."}, "notes": ["These values belong to the calculated collinear order, which may well not be the real one, and another order would have others.", "The remaining notes are on the crystal's structure and ground state.", "The gap of a halide in r²SCAN+rVV10 is typically 25 to 35% too narrow, by our tests.", "r²SCAN+rVV10 can choose the wrong magnetic order, or give one to a crystal that really has none."], "structure": {"cell": {"a": 3.839, "c": 13.985}, "sites": [["Gd", "1a", 0, 0, 0], ["Y", "1b", 0, 0, 0.5], ["H", "1c", "1/3", "2/3", 0], ["H", "1f", "2/3", "1/3", 0.5], ["Br", "2h", "1/3", "2/3", 0.364], ["Br", "2i", "2/3", "1/3", 0.1378]], "relaxed_in": "r²SCAN+rVV10", "starting_structure": "a calculated one from the Open Quantum Materials Database"}, "values": {"is_altermagnet": false, "largest_spin_moment_within_a_sphere_μB": 6.85}, "ground_state": {"method": "r²SCAN+rVV10", "program": "dft", "energy_above_hull_meV_per_atom": 0, "magnetic_order": "antiferromagnetic"}, "notes_on_the_results": {"notes": ["In the calculated order, spins are opposed in 2/3 of the Gd–Gd pairs at 3.84 Å. The real crystal's pattern can be another.", "It isn't an altermagnet, since a translation takes one spin's atoms to the other's, which makes the two spins' bands the same at every k-point. None of the orders that were searched is one."]}}